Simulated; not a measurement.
{"formula": "BaLa4Cr4TiO15", "space_group": "Cmmm", "property": "band gap and magnetic moments under pressure", "method": {"name": "r²SCAN+U (U = 1 eV on Cr and 1.4 eV on Ti), from cells of slightly less and more volume with the shape and atoms relaxed, at 0 K", "program": "dft", "known_error": "In our tests of r²SCAN on nine mostly stiff crystals without moments, the gap's dE/d ln V was on average 1.0 eV from the measured one and its dE/dP 7 meV per GPa, though a soft crystal's error per GPa can be many times that, and those tests say nothing of a magnet's slopes."}, "notes": ["The remaining notes are on the crystal's structure and ground state.", "In our tests on oxides, the gap in r²SCAN with a U missed measured ones by 0.5 eV on average, and was about as often too wide as too narrow.", "r²SCAN+U can choose the wrong magnetic order, or give one to a crystal that really has none."], "structure": {"cell": {"a": 5.537, "b": 27.493, "c": 3.899}, "sites": [["Ba", "2a", 0, 0, 0], ["La", "4i", 0, 0.1997, 0], ["La", "4i", 0, 0.3969, 0], ["Cr", "4j", 0, 0.101, 0.5], ["Cr", "4j", 0, 0.2994, 0.5], ["Ti", "2c", 0.5, 0, 0.5], ["O", "2b", 0.5, 0, 0], ["O", "4f", 0.25, 0.25, 0.5], ["O", "4i", 0, 0.1049, 0], ["O", "4i", 0, 0.3004, 0], ["O", "8q", 0.2375, 0.4478, 0.5], ["O", "8q", 0.2498, 0.3492, 0.5]], "relaxed_in": "r²SCAN+U (U = 1 eV on Cr and 1.4 eV on Ti)", "starting_structure": "a calculated one from the Materials Project"}, "values": {"gap_slope_with_pressure_meV_per_GPa": -6.2, "gap_slope_with_log_volume_eV": 1.22, "least_direct_gap_slope_with_log_volume_eV": null, "log_moment_slope_with_log_volume": 0.23, "hydrostatic_bulk_modulus_GPa": 195}, "ground_state": {"method": "r²SCAN+U", "program": "dft", "energy_above_hull_meV_per_atom": 29, "band_gap_eV": 2.15, "magnetic_order": "antiferromagnetic"}, "notes_on_the_results": {"notes": ["With 2% less and more volume (steps of 0.02 in ln V), and the shape and atoms relaxed, in the same magnetic order, the pressure changes by +4.08 and −3.74 GPa, which is a bulk modulus of 195 GPa. Each 1% of volume changes a by 0.34%, b by 0.33% and c by 0.33%.", "The r²SCAN+U gap changes by −24 meV when squeezed and by +25 meV when stretched, so dE/d ln V is 1.22 eV and dE/dP is −6.2 meV per GPa.", "The least direct gap is given no slope, since the cell folds the bands of a smaller one.", "The integral of the spin density's size, which is 0.48 μB per atom, changes by −0.47% when squeezed and by +0.46% when stretched, so d ln m/d ln V is 0.23."]}, "run_times": {"this_property": ["r²SCAN+U relaxation in a fixed cell, 6 runs (50 atoms, 60 k-points, spin-polarised): from 50 s (4 steps) to 2.0 min (5 steps) on 16 vCPUs, summing to 8.7 min.", "r²SCAN+U single point with band energies, 3 runs (50 atoms, 60 k-points, bands at 21 k-points, spin-polarised): 28 to 51 s each on 16 vCPUs, summing to 2.0 min.", "Together these used 2.9 vCPU-hours."]}}